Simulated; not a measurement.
{"material": "amorphous Ti₃₇Hf₃₂Al₃₁ oxide", "nominal_atomic_percent": {"Al": 10.9, "Hf": 11.25, "O": 64.85, "Ti": 13.01}, "how_its_cells_were_made": "The learned potential PET-MAD-S 1.6 cooled 6 melts of about 100 atoms (starting temperature 4000 to 4300 K) at 88 to 95 K/ps, with its pressure corrected to DFT's, to 45% of their starting temperature, and then to 300 K in a few ps. VASP, in r²SCAN+rVV10 without spin, then relaxed each glass's atoms and volume at 0 K. Springs kept the hot anions from pairing. So fast a quench leaves more disorder than a real glass has, and the composition may really crystallise or unmix.", "cell": "Number 5 of 6. One cell's values scatter about the glass's.", "atoms_in_the_cell": {"Al": 10, "Hf": 12, "O": 65, "Ti": 13}, "structure": {"method": "A learned potential's quench, last relaxed in r²SCAN+rVV10 by our DFT code.", "cubic_cell_side_angstrom": 10.574, "positions_angstrom": {"Al": [[2.0, 4.75, 8.53], [8.55, 3.83, 2.53], [8.69, 8.45, 1.9], [2.02, 8.43, 5.54], [1.59, 0.48, 6.41], [5.5, 10.51, 9.5], [2.97, 0.46, 1.51], [5.99, 8.28, 1.24], [4.68, 6.45, 5.09], [0.36, 1.96, 9.17]], "Hf": [[8.09, 3.32, 8.13], [8.6, 10.06, 7.97], [8.4, 0.74, 0.3], [6.44, 0.0, 3.02], [3.23, 1.63, 8.73], [3.26, 4.69, 2.55], [9.54, 6.57, 8.11], [4.25, 7.23, 9.68], [8.02, 5.29, 5.42], [6.11, 3.03, 0.35], [9.46, 8.5, 4.83], [9.15, 1.39, 4.89]], "O": [[6.94, 4.67, 7.04], [5.17, 8.8, 2.73], [1.4, 9.25, 6.95], [9.39, 2.31, 3.0], [1.83, 3.15, 9.29], [0.55, 4.47, 4.57], [8.09, 9.14, 3.55], [10.06, 3.0, 8.0], [10.34, 10.37, 4.03], [8.88, 5.04, 9.29], [4.28, 3.25, 7.91], [6.24, 4.4, 9.4], [9.23, 10.16, 6.09], [4.87, 0.4, 7.89], [9.93, 8.56, 8.44], [8.79, 3.27, 5.59], [10.31, 2.26, 0.33], [1.42, 1.12, 2.21], [0.43, 1.76, 5.76], [4.34, 5.07, 6.12], [9.67, 10.11, 1.34], [2.81, 0.57, 10.4], [7.81, 2.47, 9.91], [3.05, 8.42, 8.71], [7.25, 10.37, 9.5], [3.23, 3.54, 4.13], [7.55, 4.52, 1.18], [7.31, 4.5, 3.64], [7.26, 9.55, 1.31], [5.36, 2.37, 5.72], [5.22, 10.23, 4.92], [7.11, 7.12, 2.36], [3.55, 5.42, 9.0], [3.24, 6.81, 0.83], [9.63, 0.64, 9.2], [3.6, 7.84, 5.06], [1.85, 4.16, 6.85], [9.71, 5.21, 6.68], [9.08, 6.48, 4.11], [2.31, 10.08, 4.83], [5.07, 9.04, 10.41], [0.69, 7.47, 4.99], [1.01, 6.39, 8.53], [5.91, 6.67, 0.36], [2.0, 3.64, 1.46], [5.25, 6.87, 7.91], [8.8, 7.24, 0.51], [4.73, 5.92, 3.41], [8.57, 7.4, 6.42], [7.0, 1.59, 1.68], [5.07, 1.58, 10.12], [1.04, 8.31, 0.02], [6.38, 6.74, 5.43], [7.58, 1.44, 7.25], [10.11, 4.63, 2.22], [7.62, 7.17, 8.74], [7.24, 0.96, 4.57], [6.77, 9.39, 7.05], [2.98, 1.6, 6.48], [10.48, 8.1, 2.56], [4.32, 0.58, 2.64], [1.4, 0.84, 8.21], [4.96, 4.21, 1.55], [1.85, 6.2, 2.78], [2.4, 9.33, 2.19]], "Ti": [[3.91, 9.61, 3.91], [0.49, 10.06, 2.48], [0.48, 2.82, 1.84], [6.27, 5.57, 2.4], [3.68, 3.19, 5.87], [1.28, 8.35, 8.74], [5.11, 4.84, 7.91], [7.72, 6.05, 10.37], [1.82, 7.67, 1.49], [6.74, 7.62, 7.1], [0.19, 5.89, 3.61], [5.99, 0.83, 6.33], [0.22, 3.62, 6.23]]}}, "density": {"method": "The volume that VASP's r²SCAN+rVV10 gave after the learned potential's quench.", "known_error": "It was 4% from the measured density (root mean square) in 45 oxide glasses and dense films.", "g_per_cm3": 5.72}, "thermal_conductivity": {"method": "Calculated by the harmonic theory of Allen and Feldman, in r²SCAN+rVV10 without spin, by our plane-wave PAW DFT code. That relaxed the cell's atoms again at its volume, to 0.003 eV/Å, and found its force constants by perturbation theory, at 500 eV and Γ. They were interpolated to 4×4×4 wavevectors, with the long-ranged forces of the Born charges. A mode's diffusivity sums its couplings to the others by the heat flux, and we gave that sum's delta function a Gaussian's standard deviation of 1.3 meV, which is four spacings of the lower half of the modes. The modes have Bose–Einstein statistics, and the structure is frozen at every temperature. Anharmonicity, the long free paths of sound waves, any electrons' heat and a film's interfaces are left out.", "known_error": "It usually reads low, and it failed its check on films. For about 55 bulk oxide glasses at room temperature, it gave a median 0.8 of the measured value, and 0.65 to 1.1 for eight in ten. About a quarter of those were measured as diffusivities, which we multiplied by our own heat capacities. For 19 oxide and nitride films the median was 0.8 too, but that range was 0.5 to 1.6, and it predicted the changes between one laboratory's films no better than assuming none. In–Zn and In–Ga–Zn oxides read 0.45 to 0.75, and no oxide of Hf or Zr could be checked. Other temperatures are nearly unchecked, and the cold values can be much lower still, as Si₃N₄'s was at 100 K.", "at_300_k_w_per_m_k": 0.937, "along_x_y_and_z_at_300_k_w_per_m_k": [0.952, 0.902, 0.958], "by_temperature_w_per_m_k": {"100 K": 0.41, "150 K": 0.6, "200 K": 0.747, "250 K": 0.856, "300 K": 0.937, "400 K": 1.04, "500 K": 1.1, "600 K": 1.14}}, "dielectric_response": {"method": "Perturbation theory in r²SCAN+rVV10 by our DFT code, on a shifted 2×2×2 mesh, with the ions' part from the harmonic modes at Γ. One soft mode can dominate that part in a cell.", "known_error": "These weren't themselves checked against measurements. In 356 oxide cells both constants were a median 2% above those of a method in VASP, whose static constant erred by about 25% against measured oxides. That one was 1.6 to 1.8 times too high for five of nine films with much La or Zr, and only 0.4 to 0.6 of the four highest measured constants, those of Nb₂O₅, SrTa₂O₆, LaLuO₃ and a bismuth borate.", "electronic_dielectric_constant": 4.27, "static_dielectric_constant": 20.0, "mean_born_charges_e": {"Al": 3.11, "Hf": 5.09, "O": -2.37, "Ti": 4.76}}, "run_times": ["r²SCAN+rVV10 relaxation, perturbation theory with a field and Allen–Feldman sums in our DFT code (100 atoms): 562 s on 16 vCPUs (AMD EPYC)."]}